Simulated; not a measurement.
{"formula": "Ba4Bi2O", "space_group": "I4/mmm", "property": "band gap under pressure", "method": {"name": "r²SCAN+rVV10, from cells of slightly less and more volume with the shape and atoms relaxed, at 0 K", "program": "dft", "known_error": "In our tests of r²SCAN on nine mostly stiff crystals without moments, the gap's dE/d ln V was on average 1.0 eV from the measured one and its dE/dP 7 meV per GPa, though a soft crystal's error per GPa can be many times that."}, "notes": ["The remaining notes are on the crystal's structure and ground state.", "The ground state's two gaps alone don't show whether spin–orbit coupling has inverted the bands.", "Without spin–orbit coupling, the gap in r²SCAN+rVV10 of a compound of Pb, Bi or Po can be far wider than the real one, as it is in PbTe and Bi₂Te₃.", "With spin–orbit coupling a gap in r²SCAN+rVV10 is usually too narrow, unless the bands are inverted, so it needn't be nearer the real one than the gap without."], "caution": "Some of these results are doubtful; see the notes after them.", "values": {"gap_slope_with_pressure_meV_per_GPa": -45.5, "gap_slope_with_log_volume_eV": 1.69, "least_direct_gap_slope_with_log_volume_eV": 1.69, "hydrostatic_bulk_modulus_GPa": 37.1}, "structure": {"cell": {"a": 5.285, "c": 18.475}, "sites": [["Ba", "4c", 0, 0.5, 0], ["Ba", "4e", 0, 0, 0.1693], ["Bi", "4e", 0, 0, 0.3615], ["O", "2a", 0, 0, 0]], "relaxed_in": "r²SCAN+rVV10", "starting_structure": "a calculated one from the Open Quantum Materials Database"}, "ground_state": {"method": "r²SCAN+rVV10", "program": "dft", "energy_above_hull_meV_per_atom": 0, "band_gap_eV": 0.84, "band_gap_with_spin_orbit_eV": 0.33, "magnetic_order": "none"}, "notes_on_the_results": {"notes": ["With 2% less and more volume (steps of 0.02 in ln V), and the shape and atoms relaxed, the pressure changes by +0.77 and −0.71 GPa, which is a bulk modulus of 37.1 GPa. Each 1% of volume changes a by 0.30% and c by 0.39%.", "The r²SCAN+rVV10 gap changes by −35 meV when squeezed and by +33 meV when stretched, so dE/d ln V is 1.69 eV and dE/dP is −45.5 meV per GPa.", "The gap stays direct, so the least direct gap has nearly the same slope.", "Spin–orbit coupling more than halves the gap in r²SCAN+rVV10, so these values, which leave it out, may be far off."]}, "run_times": {"this_property": ["r²SCAN+rVV10 relaxation in a fixed cell, 5 runs (7 atoms, 147 k-points): from 3 s (1 step) to 8 s (3 steps) on 16 vCPUs (AMD EPYC), summing to 29 s.", "r²SCAN+rVV10 single point with band energies, 3 runs (7 atoms, 100 k-points): from 5 s (bands at 18 k-points) to 10 s (bands at 21 k-points) on 4 vCPUs (AMD EPYC), summing to 24 s.", "Together these used 9.3 vCPU-minutes."]}}